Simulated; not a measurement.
{"formula": "KSc2F7", "space_group": "Cmmm", "property": "doping limits", "method": {"name": "r²SCAN supercells of the charged native defects, at one k-point, corrected for their size, and set against HSE06's band edges", "program": "VASP 6.6.1, with our DFT code for the band edges and the permittivity, and pydefect 0.10.1 for the correction", "known_error": "Where two crystals' limits differed by 0.75 eV or more, the one with the lower value had reached the higher measured carrier density in 26 of 26 p-type pairs, mostly against three oxides, and 36 of 47 n-type ones, and in wide gaps the limits can be too hopeful by 0.7 eV or more."}, "notes": ["The limits are from vacancies of K, Sc and F; interstitial K, Sc and F; the antisites F on K, F on Sc, K on F, Sc on F, Sc on K and K on Sc. Net charges are in brackets, with any spin. With its electrons paired, each is taken at its usual charges, or, if it has none, at growing charges of both signs, up to one that is too great for it, and beyond 4 only as far as its ions' full charges lead. Unpaired electrons are tried where one of those states has a level for them. A listed state needn't be the defect's stable one anywhere in the gap, and at a high charge may include carriers that the host traps beside it. The supercell has 60 atoms, and its images lie 10.2 Å apart. There, at one mean-value k-point, away from Γ, VASP relaxed 74 defect structures with PBEsol, and then, with r²SCAN, each defect's best at each charge that it held. A relaxation stops, often at its first step in the second functional, once it is predicted to gain under 4 meV more in the first or 8 meV in the second, and that gain is counted. One that runs out of steps may have up to 50 meV left. The size correction (after Kumagai and Oba) uses a static permittivity of 7.5 to 11.6 by axis.", "A limit is the Fermi level at which the first of these native defects costs nothing, and says nothing of whether a dopant dissolves or is shallow. The growth may be as rich in F as the element is at 0 K, and isn't limited by the hot gas.", "The remaining notes are on the crystal's structure and ground state.", "The gap of a halide in r²SCAN is typically 25 to 35% too narrow, by our tests."], "caution": "Some of these results are doubtful; see the notes after them.", "structure": {"cell": {"a": 6.525, "b": 10.59, "c": 4.043}, "sites": [["K", "2a", 0, 0, 0], ["Sc", "4j", 0, 0.3068, 0.5], ["F", "2c", 0.5, 0, 0.5], ["F", "4i", 0, 0.2968, 0], ["F", "8q", 0.1893, 0.1444, 0.5]], "relaxed_in": "r²SCAN", "starting_structure": "a calculated one from the Materials Project"}, "values": {"host_band_gap_eV": 8.34, "p_type_limit_above_valence_band_eV": 0.82, "n_type_limit_below_conduction_band_eV": 0.28, "growth_for_these_limits": "the best for each doping", "are_only_lower_bounds": true}, "ground_state": {"method": "r²SCAN", "program": "our DFT code", "energy_above_hull_meV_per_atom": 0, "magnetic_order": "none"}, "notes_on_the_results": {"notes": ["Aligned by the mean electrostatic potential, HSE06's valence-band top lies 1.03 eV below r²SCAN's, and its conduction-band bottom 0.73 eV above r²SCAN's, whose gap is 6.58 eV with the supercell's settings. The chemical potentials are bounded by the crystal's competing phases, calculated in our DFT code with r²SCAN at 0 K. Any lower form of its own formula is ignored.", "p-type limit: 0.82 eV, counted from the valence-band top into the gap. With the Fermi level there, the F vacancy (+) costs nothing. This is in the growth that favours p-type doping most, with chemical potentials, counted from the elements at 0 K, of −6.28 eV for K, −17.17 eV for Sc and 0.00 eV for F, in equilibrium with F₂ and solid KF₃ (structure by analogy).", "In that growth, with the Fermi level at the valence-band top, the formation energies, in the order in which the donors would pin it, are −0.82 eV for the F vacancy (+), −0.62 eV for interstitial K (+), −0.50 eV for interstitial F (+), −0.97 eV for K on F (2+), −1.10 eV for Sc on F (4+), −0.79 eV for interstitial Sc (3+), −0.41 eV for Sc on K (2+), −0.56 eV for Sc on K (3+, spin 1/2), 1.25 eV for F on Sc (2+, spin 1), 4.79 eV for Sc on F (3+, spin 1/2), 5.19 eV for interstitial Sc (2+, spin 1/2), 11.02 eV for Sc on F (2+) and 6.25 eV for Sc on K (+, spin 1/2). Around the F vacancy (+), one F atom nearby moves 1.1 Å, to lie between two empty sites, and then has 2 Sc at 2.01 Å.", "n-type limit: 0.28 eV, counted from the conduction-band bottom into the gap. With the Fermi level there, interstitial F (−) costs nothing. This is in the growth that favours n-type doping most, with chemical potentials, counted from the elements at 0 K, of −0.36 eV for K, 0.00 eV for Sc and −5.75 eV for F, in equilibrium with elemental Sc and solid KScF₄ (structure by analogy). The limit depends on how stable solid KScF₄ really is, for which only a predicted structure was used.", "In that growth, with the Fermi level at the conduction-band bottom, the formation energies, in the order in which the acceptors would pin it, are −0.28 eV for interstitial F (−), 0.37 eV for F on K (2−), 0.19 eV for the F vacancy (−), 0.24 eV for the K vacancy (−), 6.39 eV for F on K (−, spin 1/2), 13.28 eV for F on Sc (2−) and 19.02 eV for F on Sc (−, spin 1/2). For the Sc vacancy (3−), a lower form of F on Sc (2−), F on Sc (4−), F on Sc (3−) and K on Sc (2−) there is only a rough estimate from PBEsol, by which each would pin the Fermi level later. Interstitial F (−) has 2 Sc at 2.15 Å and 1 F at 2.31 Å, and one F atom has moved 1.0 Å away from it.", "HSE06 often falls short in a gap this wide. DD-RSH-CAM, a hybrid whose exact exchange follows the crystal's screening in r²SCAN, puts the band edges 12.9 eV apart, by our DFT code and without spin–orbit coupling. With its edges in place of HSE06's, the same defects would give a p-type limit of 3.64 eV and an n-type limit of 2.05 eV. That can't be trusted across so large a difference, but the limits from HSE06 are probably too hopeful.", "F on K (2+), F on K (+), F on Sc (+), K on F (4+) and K on F (3+) are left out, since each doesn't hold that charge here, and takes electrons from the valence band or from distant atoms. F on K (4−), F on K (3−), K on F (2−), K on F (−), Sc on F (2−) and Sc on F (−) are left out, since each doesn't hold that charge here, and gives electrons to the conduction band or to distant atoms. Whether a defect holds a charge was tested only in PBEsol or r²SCAN, so a state that is left out might be held with the Fermi level between r²SCAN's band edge and HSE06's. Both limits lie beyond r²SCAN's own band edges, so such a state could pin the Fermi level sooner. One of the runs for each of F on Sc (2+, spin 1), Sc on F (4+) and F on Sc (4−) gave no usable energy, so a cheaper form may have been missed.", "A self-trapped hole in the perfect crystal, which isn't counted here, costs nothing with the Fermi level 1.97 eV above the valence-band top, so by this method it pins the Fermi level there first.", "A self-trapped electron in the perfect crystal, which isn't counted here, costs nothing with the Fermi level 0.97 eV below the conduction-band bottom, so by this method it pins the Fermi level there first."]}, "run_times": {"this_property": ["Our DFT code, r²SCAN single point (10 atoms, 72 k-points): 8 s on 4 vCPUs (Intel Xeon).", "Our DFT code, HSE06 single point with band energies (10 atoms, 45 k-points, bands at 3 k-points): 15 s on 16 vCPUs (Intel Xeon).", "Our DFT code, r²SCAN single point with band energies (10 atoms, 175 k-points, bands at 4 k-points): 14 s on 4 vCPUs (Intel Xeon).", "Our DFT code, r²SCAN DFPT Γ-point phonons, permittivity and Born charges with their ground state (10 atoms, 72 k-points, further k-points of its own for the field's response): 17 s on 16 vCPUs (AMD EPYC).", "pydefect, finite-size charge corrections, 91 runs: 1 to 3 s each on 4 vCPUs, summing to 3.5 min.", "Our DFT code, r²SCAN DFPT permittivity and Born charges with their ground state (10 atoms, 72 k-points, further k-points of its own for the field's response): 9 s on 16 vCPUs (AMD EPYC).", "Our DFT code, RPA@r²SCAN dielectric matrix at one q-point with its ground state (10 atoms, 4 k-points, 1,254 empty bands, 150 eV screening cutoff): 17 s on 16 vCPUs (Intel Xeon).", "Our DFT code, DD-RSH-CAM single point (10 atoms, 45 k-points): 19 s on 16 vCPUs (Intel Xeon).", "Our DFT code, DD-RSH-CAM's screened stand-in single point with band energies (10 atoms, 45 k-points, bands at 3 k-points): 32 s on 16 vCPUs (AMD EPYC).", "Its runs, timed or not, include those on the perfect crystal, and any on an element, but not those behind its hull of competing phases."]}}